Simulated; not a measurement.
{"formula": "ZnGa2TeS3", "space_group": "P1", "property": "surface energy and band edges", "of": {"face": "(0 1 0)", "terminations": ["Te, with Zn at 0.71 Å beneath it as cut", "S, with Ga at 0.64 Å and S at 1.22 Å beneath it as cut"]}, "method": {"name": "r²SCAN on a slab", "program": "dft"}, "notes": ["The cut breaks 3.1 Ga–Te (2.59 Å) and 3.1 Zn–S (2.37 Å) bonds per nm², for the two new faces together.", "The slab's two sides differ, so its energy and stress are their means, and any pair of numbers is in the order of the terminations.", "The slab is bare and stoichiometric. A learned potential (PET-OMat) chose its cut.", "The values leave out spin–orbit coupling.", "The remaining notes are on the crystal's structure and ground state.", "The gap in r²SCAN is typically 20 to 30% too narrow, by our tests."], "caution": "Some of these results are doubtful; see the notes after them.", "structure": {"cell": {"a": 5.481, "b": 5.557, "c": 6.489, "alpha": 112.6, "beta": 112.85, "gamma": 92.03}, "sites": [["Zn", "1a", 0, 0, 0], ["Ga", "1a", 0.5234, 0.4839, 0.0059], ["Ga", "1a", 0.7853, 0.2654, 0.5238], ["Te", "1a", 0.3832, 0.8587, 0.2974], ["S", "1a", 0.1449, 0.1357, 0.7565], ["S", "1a", 0.6459, 0.6112, 0.7554], ["S", "1a", 0.8855, 0.3678, 0.2513]], "relaxed_in": "r²SCAN", "starting_structure": "a calculated one from the Open Quantum Materials Database", "slab": {"atoms": 28, "thickness_A": 20.0, "surface_cell": {"a": 5.48, "b": 6.49, "gamma": 67.2}}}, "values": {"mean_surface_energy_J_per_m2": null, "ionisation_energy_eV": null, "electron_affinity_eV": null}, "ground_state": {"method": "r²SCAN", "program": "dft", "energy_above_hull_meV_per_atom": 31, "magnetic_order": "none"}, "notes_on_the_results": {"notes": ["As cut, the slab has an electric field inside, from a polar cut or from charge that passes between its sides, and it wasn't relaxed. Another termination of this face needn't have one. Such a field tilts a slab's levels, and makes its energy depend on its thickness. So its figures are unreliable, and none is given as a value."], "on_the_method": {"known_error": "None applies, since it gives no value."}}, "run_times": {"this_property": ["The learned potential PET-OMat, first guess at the structure, which DFT may not use (7 atoms): 10 s on 4 vCPUs (AMD EPYC).", "The learned potential PET-OMat, screening and relaxations of candidate slabs, 6 runs (at most 128 atoms): from 46 s (1 face) to 4.4 min (14 faces) on 16 vCPUs, summing to 9.2 min.", "r²SCAN single point, 27 runs: from 11 s (42 atoms, 6 k-points, cell with vacuum) to 5.3 min (42 atoms, 81 k-points, cell with vacuum) on 16 vCPUs, summing to 39 min.", "r²SCAN single point, 6 runs: from 12 s (7 atoms, 60 k-points) to 25 s (14 atoms, 40 k-points) on 4 vCPUs (Intel Xeon), summing to 92 s.", "r²SCAN relaxation in a fixed cell, 2 runs (6 k-points, cell with vacuum, 6 steps): 47 s (42 atoms) and 89 s (56 atoms) on 16 vCPUs (Intel Xeon).", "r²SCAN single point with band energies (56 atoms, 8 k-points, bands at 22 k-points, cell with vacuum): 2.1 min on 16 vCPUs (Intel Xeon).", "r²SCAN single point with band energies, 2 runs (7 atoms, bands at 1 k-point): 11 s (48 k-points) and 13 s (64 k-points) on 4 vCPUs (Intel Xeon).", "HSE06 single point with band energies (7 atoms, 64 k-points, bands at 2 k-points): 24 s on 16 vCPUs (AMD EPYC).", "HSE06 single point (42 atoms, 6 k-points, cell with vacuum): 92 s on 16 vCPUs (AMD EPYC).", "Together these used 15 vCPU-hours.", "These runs were for 9 cuts of its faces together."]}}